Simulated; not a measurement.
{"formula": "PrErS3", "space_group": "P2_1/m", "property": "orbital make-up of the electronic states", "method": {"name": "r²SCAN, with Löwdin's projections of the states", "program": "our DFT code", "known_error": "In our tests on 61 crystals, our DFT code and VASP agreed within 0.05 eV on a centre and 1 point on a share nine times in ten, but another choice of orbitals often changes a share by 10 to 60% of itself, and typically moves a centre by 0.1 eV, or by 0.3 for an early metal's d and 0.7 for a metal's p."}, "notes": ["Our DFT code projects the states on free atoms' orbitals, made orthogonal by Löwdin's method, and our own script averages over energy, so counts and shares are approximate.", "A shell's centre is the mean energy of the middle 80% of its filled states, over all its element's atoms, and its marks are the means around their 10% and 90% points. Its count includes its share of the bonds, so a formally empty shell has one too.", "Energies are from the valence-band top, and states are counted down to −17 eV. A shell may have gaps between its marks, so its centre is a mean and needn't be a level. Weight in a distant band can pull a mark far out, and the centre too.", "The shares of the highest filled and the lowest empty state are means over any states that are degenerate with them. Those within 0.3 eV can differ, since a flatter band nearby can outweigh that state.", "The rest of the states lies in shells that aren't named, such as most elements' outer s, or in no orbital, as between the atoms. Most metals' empty p shells aren't projected on, so their neighbours' counts and shares take in part of that weight.", "The d shells of Pr and Er are wide enough to take in part of the neighbours' states, so their weight in the filled states can be too high.", "The remaining notes are on the crystal's structure and ground state.", "Pr and Er are calculated as trivalent, with their 4f electrons held in the core, so those moments and levels are left out. Their PAW files are pslibrary's, regenerated with an added f projector that was set by agreement with VASP."], "structure": {"cell": {"a": 11.05, "b": 3.969, "c": 21.555, "beta": 101.4}, "sites": [["Pr", "2e", 0.0894, 0.25, 0.3636], ["Pr", "2e", 0.2014, 0.25, 0.037], ["Pr", "2e", 0.3075, 0.25, 0.2334], ["Pr", "2e", 0.6958, 0.25, 0.2662], ["Er", "2e", 0.0305, 0.25, 0.8511], ["Er", "2e", 0.1804, 0.25, 0.5458], ["Er", "2e", 0.4466, 0.25, 0.9165], ["Er", "2e", 0.5225, 0.25, 0.5874], ["S", "2e", 0.0362, 0.25, 0.229], ["S", "2e", 0.1262, 0.25, 0.6628], ["S", "2e", 0.2545, 0.25, 0.8237], ["S", "2e", 0.3641, 0.25, 0.4645], ["S", "2e", 0.454, 0.25, 0.1345], ["S", "2e", 0.495, 0.25, 0.7194], ["S", "2e", 0.6431, 0.25, 0.014], ["S", "2e", 0.6576, 0.25, 0.4016], ["S", "2e", 0.7481, 0.25, 0.6729], ["S", "2e", 0.796, 0.25, 0.8649], ["S", "2e", 0.915, 0.25, 0.5365], ["S", "2e", 0.9418, 0.25, 0.0558]], "relaxed_in": "r²SCAN", "starting_structure": "a calculated one from the Materials Project"}, "values": {"filled_shells": {"Pr 5d": {"electrons_per_atom": 1.8, "centre_eV": null, "lower_mark_eV": null, "upper_mark_eV": -1.2}, "Er 5d": {"electrons_per_atom": 1.8, "centre_eV": null, "lower_mark_eV": null, "upper_mark_eV": -1.2}, "S 3p": {"electrons_per_atom": 4.7, "centre_eV": -2.19, "lower_mark_eV": -3.7, "upper_mark_eV": -0.8}}, "shares_within_0.3_eV_of_the_valence_band_top_percent": {"S 3p": 92, "Er 5d": 3, "Pr 5d": 3, "the rest": 3}, "shares_within_0.3_eV_of_the_conduction_band_bottom_percent": {"Pr 5d": 59, "Er 5d": 25, "S 3p": 9, "the rest": 7}, "shares_of_the_highest_filled_state_percent": {"S 3p": 95, "Er 5d": 1, "Pr 5d": 1, "the rest": 2}, "shares_of_the_lowest_empty_state_percent": {"Pr 5d": 59, "Er 5d": 27, "S 3p": 7, "the rest": 7}}, "ground_state": {"method": "r²SCAN", "program": "our DFT code", "energy_above_hull_meV_per_atom": 0, "magnetic_order_without_4f_moments": "none"}, "notes_on_the_results": {"notes": ["Part of Pr 5d lies far down, among the s bands, which pull its lower mark down to −10.9 eV, and can pull its centre too, which comes out at −3.33 eV, so neither is given as a value.", "Part of Er 5d lies far down, among the s bands, which pull its lower mark down to −11.8 eV, and can pull its centre too, which comes out at −3.68 eV, so neither is given as a value.", "The remaining notes are on the crystal's structure and ground state.", "At its size, the gap in r²SCAN is typically 20 to 40% too narrow, by our tests, and can be under half the real one."]}, "run_times": {"this_property": ["Our DFT code, r²SCAN single point with density of states (40 atoms, 72 k-points, 210-point k-mesh for the density of states): 3.6 min on 16 vCPUs (AMD EPYC)."]}}